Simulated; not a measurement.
{"formula": "MgTiIrGa", "space_group": "F-43m", "property": "refractive index and optical absorption", "method": {"name": "r²SCAN by independent particles, moved to HSE06's gap, without excitons, local fields, phonons or spin–orbit coupling", "program": "dft", "known_error": "In our tests on 54 crystals with direct gaps over 1.2 eV, it missed the refractive index measured below the gap by 3% on average, while Abbe numbers were about a quarter too high, and absorption near the edge was often only half the measured."}, "notes": ["If p, d or f levels of Ir form a band edge, spin–orbit coupling mixes them, which can brighten a weak or forbidden transition, though not one that parity forbids.", "The onsets share the error of HSE06's gap. In our tests on nine compounds of Pd, Pt or Ir without moments, none an oxide, fluoride or chloride, HSE06 missed the measured gap by 0.3 eV on average, either way.", "The remaining notes are on the crystal's structure and ground state.", "In an intermetallic compound, boride, carbide or silicide of a transition metal, the gap in r²SCAN can be too wide as well as too narrow."], "caution": "Some of these results are doubtful; see the notes after them.", "structure": {"cell": {"a": 6.202}, "sites": [["Mg", "4a", 0, 0, 0], ["Ti", "4c", 0.25, 0.25, 0.25], ["Ir", "4b", 0.5, 0.5, 0.5], ["Ga", "4d", 0.75, 0.75, 0.75]], "relaxed_in": "r²SCAN", "starting_structure": "a calculated one from the Open Quantum Materials Database"}, "values": {"refractive_index_at_long_wavelengths": 4.24, "electronic_permittivity": 17.9, "refractive_index_at_589_nm": 6.51, "abbe_number": null, "onset_of_direct_absorption_at_1_per_μm_eV": 1.8, "onset_above_band_gap_eV": 0.15, "onset_of_direct_absorption_at_10_per_μm_eV": 2.04, "direct_absorption_at_589_nm_per_μm": 17, "efficiency_of_an_ideal_solar_cell_0.5_μm_thick_by_direct_absorption_percent": 24.4}, "ground_state": {"method": "r²SCAN", "program": "dft", "energy_above_hull_meV_per_atom": 18, "magnetic_order": "none"}, "notes_on_the_results": {"notes": ["Every transition is moved up by 0.35 eV, which makes the least direct gap 1.72 eV, as in HSE06. The band gap in HSE06 is 1.64 eV, and without phonons nothing is absorbed between the two.", "The transition across r²SCAN's least direct gap, at L, is weak: its Kane energy 2|p|²/m is 0.34 eV, as a mean over polarisations. That is summed over the 2 transitions within about 0.03 eV of the lowest. The first transition at that point whose mean Kane energy is 1 eV or more lies 0.41 eV higher.", "Up to 9 eV, the mean ε₂, smoothed, has peaks of 39 at 2.7 eV, 24 at 4.2 eV, 14 at 5.9 eV and 11 at 7.6 eV.", "Light of 589 nm lies above the direct gap, so the index there is the real part of a complex one, which we haven't tested and which can change fast with the wavelength. The index rises by 0.7583 from 656 to 486 nm, for an Abbe number of 7.3, which doesn't count, since the crystal absorbs at or near those wavelengths.", "Sunlight (AM1.5G) offers 24.3 mA/cm² above the band gap of 1.64 eV, of which a film 500 nm thick on a mirror, with no reflection at its front, absorbs 19.8 by direct transitions. With only the radiative loss of a perfect absorber with that gap, a film's efficiency would be 24.4%.", "Spin–orbit coupling, which is left out, narrows the least direct gap by 0.06 eV, and may move the onsets by as much."]}, "run_times": {"this_property": ["HSE06 single point with band energies (4 atoms, 6×6×6 k-mesh, bands at 2 k-points): 13 s on 16 vCPUs (AMD EPYC).", "r²SCAN single point with independent-particle optics, 2 runs (4 atoms, 7×7×7 k-mesh): 6 s (1 k-point for the optics, 17 empty bands) and 16 s (24 empty bands) on 4 vCPUs (AMD EPYC).", "Together these used 4.9 vCPU-minutes."]}}